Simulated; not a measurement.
{"formula": "Ce2CuO2Se2", "space_group": "P4_2/nmc", "property": "relaxed structure and formation energy", "method": {"name": "r²SCAN", "program": "dft", "known_error": "On compounds other than oxides and halides in our tests, it missed measured formation enthalpies by 0.06 eV per atom and volumes by 1.6% on average. Its competing phases and elements may have used any of our builds. Put on one zero, their energies agreed within 0.13 meV per atom in nine of ten, but about one magnetic run in fifty ended in another state."}, "notes": ["A learned potential took the relaxation's first steps, and DFT finished it. No distortion of lower symmetry was looked for, except any that an order of spins or orbitals brings, so the crystal may be unstable against one.", "The hull is built from a list of measured and predicted phases of these elements, in the same method. Most of those were relaxed by a learned potential and then loosely by DFT, which in a few left the potential's cell as it was.", "In our tests the cohesive energies of 22 transition metals missed by 0.4 eV per atom on average, and a compound carries its elements' errors in proportion.", "The states at the Fermi level are averaged over about 0.1 eV.", "r²SCAN leaves the 4f electron of trivalent Ce at the Fermi level, which can make an insulator a metal. A partly filled 4f shell has several states in r²SCAN, and a calculation can end in one that is up to 0.1 eV per atom above the lowest. r²SCAN binds monovalent Cu in oxides too weakly against divalent Cu and the metal, by about 0.1 eV for each Cu atom in our test against measurement. So it makes Cu₂O unstable against CuO and Cu, though the real one is stable.", "r²SCAN can give a metal moments that are too large, or that the real one lacks, and can choose the wrong order.", "The moment on Ce is the spin alone, without the orbital moment, which opposes the spin and is usually larger."], "caution": "Some of these results are doubtful; see the notes after them.", "values": {"formation_energy_eV_per_atom": -2.53, "energy_above_hull_meV_per_atom": 0, "cohesive_energy_eV_per_atom": 5.76, "band_gap_eV": 0.0, "states_at_fermi_level_per_eV_per_atom": 0.91, "unenhanced_sommerfeld_coefficient_mJ_per_K2_per_mol_of_atoms": 2.15, "density_g_per_cm3": 6.87, "volume_Å3_per_atom": 18.43, "magnetic_order": "ferromagnetic", "kind_of_order_is_decided_in_this_method": false, "net_moment_μB_per_formula_unit": 1.0, "dimensions_of_bonding": 3, "is_polar": false, "nearest_neighbours_Å": {"Ce–O": 2.32, "Cu–Se": 2.42}, "neighbours": {"Ce": "4 O (2 at 2.32 and 2 at 2.35 Å) and 4 Se at 3.16 Å [1 more Se at 4.03 Å]", "Cu": "4 Se at 2.42 Å [CuSe₄ tetrahedron]", "O": "4 Ce (2 at 2.32 and 2 at 2.35 Å)", "Se": "2 Cu at 2.42 Å (109° apart) and 4 Ce at 3.16 Å"}, "shortest_distances_of_other_pairs_Å": {"Ce–Cu": 3.51, "Ce–Ce": 3.75, "Cu–Cu": 3.93}, "lowest_mixture_of_other_formulas": [{"formula": "Ce4Cu3O4Se4", "space_group": "I-42m", "share_of_atoms": 0.714, "formation_energy_eV_per_atom": -2.357, "structure_is_by_analogy": true}, {"formula": "CeOSe", "space_group": "P4/nmm", "share_of_atoms": 0.286, "formation_energy_eV_per_atom": -2.865, "structure_is_by_analogy": true}], "energy_above_that_mixture_meV_per_atom": -28}, "structure": {"origin_choice": 2, "cell": {"a": 3.93, "c": 16.699}, "sites": [["Ce", "4d", 0.25, 0.25, 0.0755], ["Cu", "2a", 0.75, 0.25, 0.75], ["O", "4c", 0.75, 0.25, 0.5018], ["Se", "4d", 0.25, 0.25, 0.3345]], "relaxed_in": "r²SCAN", "before_relaxation": {"source": "a calculated one, made by putting other elements into a structure from the Materials Project or the Crystallography Open Database and relaxing it with the learned potential PET-OMat", "space_group": "P4_2/nmc", "origin_choice": 2, "cell": {"a": 3.941, "c": 16.84}, "sites": [["Ce", "4d", 0.25, 0.25, 0.0749], ["Cu", "2a", 0.75, 0.25, 0.75], ["O", "4c", 0.75, 0.25, 0.5013], ["Se", "4d", 0.25, 0.25, 0.3354]]}}, "notes_on_the_results": {"notes": ["Through its 4 O and 4 Se, Ce shares faces with 4 Ce, edges with 4 Ce and 2 Cu, and corners with 4 Ce and 4 Cu. Through its 4 Se, Cu shares edges with 4 Ce, and corners with 8 Ce and 4 Cu (Cu–Se–Cu 109°).", "The formation energy is relative to fcc Ce, fcc Cu, O₂ molecules and trigonal Se.", "Another structure of this formula, one built by analogy with a form of Ce₂MnO₂Se₂, in space group P-4m2, lies 3 meV per atom above the crystal, which counts as a tie, and has nearly the same volume.", "The magnetic order is undecided, since an order that lay near or below parallel spins in rougher runs has no final run on this structure.", "A distortion to a lower symmetry shifts atoms by up to 0.01 Å, which is averaged out in the structure that is given."]}, "run_times": {"relaxation_and_ground_state": ["The learned potential PET-MAD, first guess at the structure, which DFT may not use (14 atoms): 18 s on 4 vCPUs (AMD EPYC).", "r²SCAN single point, 13 runs (spin-polarised): from 76 s (14 atoms, 200 k-points, light settings) to 42 min (28 atoms, 128 k-points, light settings) on 4 vCPUs, summing to 2.0 h.", "r²SCAN single point, 4 runs (spin-polarised): from 54 s (28 atoms, 100 k-points, light settings) to 24 min (14 atoms, 400 k-points) on 16 vCPUs (AMD EPYC), summing to 34 min.", "r²SCAN single point, 2 runs (28 atoms, 128 k-points, spin-polarised, light settings): 23 to 28 min each on 32 vCPUs.", "r²SCAN single point (14 atoms, 324 k-points, spin-polarised): 32 s on one H100 GPU.", "r²SCAN relaxation, 4 runs (spin-polarised): from 21 s (14 atoms, 196 k-points, 6 steps) to 3.3 min (28 atoms, 200 k-points, 5 steps) on one H100 GPU, summing to 7.0 min.", "r²SCAN relaxation (28 atoms, 80 k-points, spin-polarised, 7 steps): 55 min on 32 vCPUs (AMD EPYC).", "r²SCAN single point (14 atoms, 243 k-points, light settings): 34 s on 4 vCPUs (Intel Xeon).", "r²SCAN relaxation, with its SCF unconverged (28 atoms, 80 k-points, spin-polarised): 4.2 min on 16 vCPUs (AMD EPYC 9R45).", "r²SCAN single point, with its SCF unconverged, 2 runs (28 atoms, 128 k-points, spin-polarised, light settings): 68 to 89 min each on 4 vCPUs (Intel Xeon 6975P-C).", "r²SCAN single point with band energies (14 atoms, 324 k-points, bands at 226 k-points, spin-polarised): 36 s on one H100 GPU.", "r²SCAN single point with band energies (14 atoms, 324 k-points, bands at 11 k-points, spin-polarised): 17 min on 4 vCPUs (Intel Xeon Platinum 8488C).", "Together these used 86 vCPU-hours and 8.1 min of an H100."]}}